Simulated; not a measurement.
{"formula": "ScPtP", "space_group": "Pnma", "property": "band gap", "method": {"name": "HSE06, without phonons or spin–orbit coupling, but for the values that name the coupling", "program": "dft", "known_error": "In our tests HSE06 closed several narrow gaps, of up to 0.3 eV, and an optical one of 0.75 eV. A zero can also be false where the real crystal has a lower symmetry."}, "caution": "The crystal's structure or ground state is in some doubt; see the notes after the results.", "structure": {"cell": {"a": 6.675, "b": 3.829, "c": 7.412}, "sites": [["Sc", "4c", 0.032, 0.25, 0.1817], ["Pt", "4c", 0.1557, 0.25, 0.5596], ["P", "4c", 0.2424, 0.25, 0.8742]], "relaxed_in": "r²SCAN", "starting_structure": "a calculated one from the Materials Project"}, "values": {"band_gap_eV": 0.0, "band_gap_with_spin_orbit_eV": 0.0}, "ground_state": {"method": "r²SCAN", "program": "dft", "energy_above_hull_meV_per_atom": 0, "band_gap_eV": 0.0, "band_gap_with_spin_orbit_eV": 0.0, "magnetic_order": "none"}, "notes_on_the_results": {"notes": ["The valence and conduction bands overlap, by at least 0.35 eV.", "When HSE06 is made self-consistent with spin–orbit coupling, any gap is still under 0.05 eV.", "The remaining notes are on the crystal's structure and ground state.", "Learned potentials relaxed some other structures of this formula and put them higher, and DFT didn't calculate them, so one may still be lower."]}, "run_times": {"this_property": ["HSE06 single point with band energies (12 atoms, 108 k-points, bands at 7 k-points): 5.1 min on 16 vCPUs (Intel Xeon).", "HSE06+SOC single point with band energies (12 atoms, 108 k-points, bands at 2 k-points): 4.8 min on 32 vCPUs (AMD EPYC).", "Together these used 3.9 vCPU-hours."]}}